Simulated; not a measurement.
{"formula": "W2CrIr9", "space_group": "P4/mmm", "property": "relaxed structure and formation energy", "method": {"name": "r²SCAN", "program": "dft", "known_error": "On magnetic metals in our tests, it missed measured formation enthalpies by 0.08 eV per atom and volumes by 2% on average. Its competing phases and elements may have used any of our builds. Put on one zero, their energies agreed within 0.13 meV per atom in nine of ten, but about one magnetic run in fifty ended in another state."}, "notes": ["A learned potential took the relaxation's first steps, and DFT finished it. No distortion of lower symmetry was looked for, except any that an order of spins or orbitals brings, so the crystal may be unstable against one.", "The values with spin–orbit coupling rest on a further run, with no atom moved and the spins started along c. All the others leave it out.", "The hull is built from a list of measured and predicted phases of these elements, in the same method. Most of those were relaxed by a learned potential and then loosely by DFT, which in a few left the potential's cell as it was.", "In our tests the cohesive energies of 22 transition metals missed by 0.4 eV per atom on average, and a compound carries its elements' errors in proportion.", "The states at the Fermi level are averaged over about 0.1 eV.", "A label such as Ir1 counts that element's sites, in the structure's order.", "The formation energy is relative to bcc W, antiferromagnetic bcc Cr and fcc Ir.", "Our list of phases has no other structure of this formula, so none was compared.", "r²SCAN puts the magnetic metals Cr, Fe and Co too low in energy beside many of their compounds, so one that has been made can seem unstable, most of all where that element is among its competing phases. In our tests, the formation energies of CoSb, Co₂P, Zr₂Co, HfCo₂, FeGe, FeSi and Cr₃Si lay about 0.1 to 0.2 eV per atom above measured ones, but those of Pt's alloys with Cr or Fe (CrPt₃, FePt, FePt₃ and Fe₃Pt) lay about as far below.", "r²SCAN can give a metal moments that are too large, or that the real one lacks, and can choose the wrong order."], "values": {"formation_energy_eV_per_atom": -0.312, "energy_above_hull_meV_per_atom": 16, "cohesive_energy_eV_per_atom": 7.27, "band_gap_eV": 0.0, "states_at_fermi_level_per_eV_per_atom": 0.51, "unenhanced_sommerfeld_coefficient_mJ_per_K2_per_mol_of_atoms": 1.19, "density_g_per_cm3": 20.75, "volume_Å3_per_atom": 14.33, "magnetic_order": "ferromagnetic", "kind_of_order_is_decided_in_this_method": true, "net_moment_μB_per_formula_unit": 2.65, "formation_energy_with_spin_orbit_eV_per_atom": -0.307, "band_gap_with_spin_orbit_eV": 0.0, "states_at_fermi_level_with_spin_orbit_per_eV_per_atom": 0.51, "dimensions_of_bonding": 3, "is_polar": false, "nearest_neighbours_Å": {"W–Ir": 2.66, "Ir–Ir": 2.72, "Cr–Ir": 2.73}, "neighbours": {"W": "12 Ir (4 at 2.66, 4 at 2.73 and 4 at 2.77 Å) [cuboctahedron]", "Cr": "12 Ir (4 at 2.73 and 8 at 2.74 Å) [cuboctahedron]", "Ir1": "4 Cr at 2.73 Å and 8 Ir at 2.74 Å [cuboctahedron]", "Ir2": "8 Ir (4 at 2.72 and 4 at 2.73 Å) and 4 W at 2.77 Å [cuboctahedron]", "Ir3": "8 Ir at 2.72 Å and 4 W at 2.73 Å [cuboctahedron]", "Ir4": "2 W at 2.66 Å, 8 Ir (2 at 2.72, 4 at 2.73 and 2 at 2.74 Å) and 2 Cr at 2.74 Å [cuboctahedron]"}, "shortest_distances_of_other_pairs_Å": {"W–Cr": 3.78, "W–W": 3.86, "Cr–Cr": 3.86}, "lowest_mixture_of_other_formulas": [{"formula": "WIr3", "space_group": "P6_3/mmc", "share_of_atoms": 0.667, "formation_energy_eV_per_atom": -0.367, "structure_is_from": "the Materials Project"}, {"formula": "CrIr3", "space_group": "Pm-3m", "share_of_atoms": 0.333, "formation_energy_eV_per_atom": -0.249, "structure_is_from": "the Materials Project"}], "energy_above_that_mixture_meV_per_atom": 16}, "structure": {"cell": {"a": 3.86, "c": 11.545}, "sites": [["W", "2g", 0, 0, 0.3273], ["Cr", "1a", 0, 0, 0], ["Ir", "1c", 0.5, 0.5, 0], ["Ir", "2e", 0, 0.5, 0.5], ["Ir", "2h", 0.5, 0.5, 0.3341], ["Ir", "4i", 0, 0.5, 0.1687]], "relaxed_in": "r²SCAN", "before_relaxation": {"source": "a calculated one from the Alexandria database", "space_group": "P4/mmm", "cell": {"a": 3.883, "c": 11.62}, "sites": [["W", "2g", 0, 0, 0.3278], ["Cr", "1a", 0, 0, 0], ["Ir", "1c", 0.5, 0.5, 0], ["Ir", "2e", 0, 0.5, 0.5], ["Ir", "2h", 0.5, 0.5, 0.3336], ["Ir", "4i", 0, 0.5, 0.1666]]}}, "run_times": {"relaxation_and_ground_state": ["The learned potential PET-OMat, first guess at the structure, which DFT may not use (12 atoms): 11 s on 4 vCPUs (AMD EPYC).", "r²SCAN single point, 3 runs (12 atoms): from 12 s (50 k-points, spin-polarised) to 26 s (256 k-points, spin-polarised, light settings) on 4 vCPUs (Intel Xeon), summing to 52 s.", "r²SCAN single point, 9 runs (spin-polarised): from 11 s (12 atoms, 648 k-points) to 2.0 min (48 atoms, 64 k-points, light settings) on 16 vCPUs, summing to 5.5 min.", "r²SCAN relaxation (12 atoms, 256 k-points, spin-polarised, 6 steps): 30 s on 16 vCPUs (Intel Xeon).", "r²SCAN single point with band energies (12 atoms, 648 k-points, bands at 126 k-points, spin-polarised): 41 s on 16 vCPUs (Intel Xeon).", "r²SCAN single point with density of states (12 atoms, 128 k-points, 1,024-point k-mesh for the density of states, spin-polarised): 45 s on 16 vCPUs (Intel Xeon).", "r²SCAN+SOC single point with density of states (12 atoms, 128 k-points, 1,024-point k-mesh for the density of states): 28 s on 16 vCPUs (AMD EPYC).", "Together these used 2.2 vCPU-hours."]}}